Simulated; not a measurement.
{"formula": "SrAg2GeSe2S2", "space_group": "C2", "property": "Pockels effect", "method": {"name": "r²SCAN perturbation theory for χ⁽²⁾, the Raman tensors, the Born charges and the vibrations at Γ, in a clamped cell at 0 K and at low optical frequency", "program": "The DFT code, with our own scripts for combining those by Veithen, Gonze and Ghosez's formula", "known_error": "The error of these figures isn't known, since our tests against measurement counted no such run."}, "notes": ["The remaining notes are on the crystal's structure and ground state.", "r²SCAN puts Cu's and Ag's filled d levels too high, so such a compound's gap is typically 0.6 to 1.1 eV too narrow, and can close."], "caution": "Some of these results are doubtful; see the notes after them.", "structure": {"cell": {"a": 10.447, "b": 7.096, "c": 6.952, "beta": 131.37}, "sites": [["Ag", "4c", 0.1927, 0, 0.207], ["Sr", "2a", 0, 0.4992, 0], ["Ge", "2b", 0, 0.0142, 0.5], ["Se", "4c", 0.1662, 0.8131, 0.8604], ["S", "4c", 0.1661, 0.1918, 0.4793]], "relaxed_in": "r²SCAN", "starting_structure": "a calculated one from the Open Quantum Materials Database"}, "values": {"largest_r_pm_per_V": null, "largest_n3r_pm_per_V": null, "largest_n3r_over_the_permittivity_along_the_field_pm_per_V": null}, "ground_state": {"method": "r²SCAN", "program": "dft", "energy_above_hull_meV_per_atom": 8, "magnetic_order": "none"}, "notes_on_the_results": {"notes": ["This run failed a check, so its figures are only in these notes, as calculated, and aren't given as values. In r²SCAN the least direct gap is only 0.66 eV, under our limit of 0.7 eV, below which a response of third order depends strongly on the gap, and may not be converged.", "The electrons' response keeps r²SCAN's own gap, which is about 0.6 eV on its k-mesh, though a mesh can miss the band edges. The cell is clamped, as above its acoustic resonances, so the part that a piezoelectric strain adds is left out.", "r in pm/V, with its electrons' and its ions' parts in brackets, and x along a, y along b and z normal to both: r₁₂ = −4.01 (−1.08, −2.92), r₃₂ = +3.90 (+1.07, +2.84), r₆₁ = −2.89 (−1.06, −1.82), r₄₃ = +2.88 (+1.01, +1.87), r₆₃ = +1.30 (+0.41, +0.89), r₅₂ = +1.21 (+0.31, +0.90), and the other independent entries are smaller.", "The largest coefficient for any polarisation of the light and direction of the field is 4.23 pm/V, for light polarised at θ = 84° from z and φ = 158° from x, and a field at θ = 81° from z and φ = 119° from x. The clamped permittivity along that field is 15.7.", "Of that coefficient, taken as positive, the electrons give +1.16 pm/V and the ions +3.07. The ions' largest parts come from the vibrations at 74 cm⁻¹ (+1.56 pm/V, with its kinetic energy 48% on Sr, 17% on Se, 16% on Ag and 12% on Ge), 367 cm⁻¹ (−0.68 pm/V, with 77% on S and 22% on Ge) and 46 cm⁻¹ (+0.68 pm/V, with 45% on Ag, 23% on Se and 17% on Sr).", "The electrons' refractive index n at low frequency is 2.416 for light polarised at θ = 48° from z and φ = 0° from x; 2.607 along b; 2.692 along c (x lies along a, and z is normal to a and b). A field E changes the refractive index n by −n³rE/2.", "The product n³r reaches 72.4 pm/V, for about the same light and field as r.", "The ratio of n³r to the clamped permittivity along the field reaches 5.25 pm/V, for light polarised at θ = 80° from z and φ = 142° from x, and a field at θ = 90° from z and φ = 154° from x. There n is 2.595, the clamped permittivity is 12.4, and r is 3.72 pm/V, of which the electrons give +1.16 pm/V and the ions +2.57. The ions' largest parts come from the vibrations at 59 cm⁻¹ (+0.96 pm/V, with its kinetic energy 58% on Ag and 26% on Sr) and 74 cm⁻¹ (+0.68 pm/V, with 48% on Sr, 17% on Se, 16% on Ag and 12% on Ge)."]}, "run_times": {"this_property": ["r²SCAN DFPT Raman tensors and χ⁽²⁾ with their ground state (8 atoms, 4×4×4 k-mesh, 900-point k-mesh for the density and further k-points of its own for the field's response): 33 min on 16 vCPUs (Intel Xeon).", "r²SCAN DFPT Γ-point phonons, permittivity and Born charges with their ground state (8 atoms, 192 k-points, 726-point k-mesh for the density and further k-points of its own for the field's response): 7.3 min on 16 vCPUs (Intel Xeon).", "Together these used 11 vCPU-hours."]}}